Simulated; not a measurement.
{"formula": "Si", "space_group": "Fd-3m", "property": "relaxed structure and ground state", "method": {"name": "B3LYP", "program": "dft", "in_general": "The crystal is relaxed with density functional theory in a plane-wave PAW code, using B3LYP, a hybrid functional that was fitted to molecules, with a fifth of exact exchange, with spin. DFT starts from a learned potential's guess (PET-MAD or PET-OMat) where that lies near the starting structure, and from the starting structure too where the guess goes far. A few collinear magnetic orders are tried wherever a moment survives, and the relaxation keeps the starting symmetry unless such an order lowers it. All this is at 0 K, for perfectly ordered crystals, without zero-point energy, spin–orbit coupling, a Hubbard U or long-range dispersion forces. Here r²SCAN relaxes each crystal first and searches its magnetic orders. B3LYP then relaxes it again on a coarser k-mesh, and its energy is corrected to the usual mesh by the change that r²SCAN shows between the two. In HSE06, where we tested it, that leaves an error of about 2 meV per atom in an insulator, and up to 20 in a metal. Where both functionals give a crystal no moments and a gap of over 0.15 eV, and r²SCAN shows that the coarser mesh displaces its structure, that is corrected in the same way."}, "structure": {"origin_choice": 2, "cell": {"a": 5.486}, "sites": [["Si", "8a", 0.125, 0.125, 0.125]], "relaxed_in": "B3LYP", "starting_structure": "a measured one from the Crystallography Open Database", "before_relaxation": {"space_group": "Fd-3m", "origin_choice": 2, "cell": {"a": 5.431}, "sites": [["Si", "8a", 0.125, 0.125, 0.125]]}}, "values": {"volume_Å3_per_atom": 20.64, "density_g_per_cm3": 2.26, "formation_energy_eV_per_atom": 0.0, "band_gap_eV": 1.82, "least_direct_gap_eV": 3.81, "magnetic_order": "none"}, "measured": ["Measured at an unlisted temperature: a = 5.431 Å (Nyman et al., Journal of the American Chemical Society, 2009; COD 4104917). The relaxed volume is 3.1% larger."], "notes_on_the_results": {"notes": ["Relaxed Si: space group Fd-3m, 2 atoms in the primitive cell, 20.64 Å³ per atom, 2.26 g/cm³", "Neighbours: Si has 4 Si at 2.38 Å [tetrahedron].", "Formation energy: 0.000 eV per atom, from Si (space group Fd-3m).", "Magnetism: no moments.", "r²SCAN had relaxed the crystal to 20.17 Å³ per atom.", "Band gap (B3LYP): 1.82 eV, indirect, from Γ to a point near k = (0.86, 0, 0). The least direct gap is 3.81 eV, at Γ. On this structure r²SCAN's gap is 0.81 eV, and its least direct gap is 2.73 eV. Here k is in the reciprocal axes of the conventional cell."]}, "run_times": {"this_calculation": ["r²SCAN single point, 4 runs (2 atoms): from 1 s (6×6×6 k-mesh, spin-polarised) to 3 s (1,024 k-points) on 4 vCPUs (Intel Xeon), summing to 6 s.", "r²SCAN relaxation (2 atoms, 432 k-points, 3 steps): 2 s on 4 vCPUs (Intel Xeon).", "B3LYP relaxation (2 atoms, 6×6×6 k-mesh, 4 steps): 16 s on 16 vCPUs (Intel Xeon).", "r²SCAN single point with band energies, 2 runs (2 atoms, 8×8×8 k-mesh): 1 s (bands at 109 k-points) and 2 s (bands at 12 k-points) on 4 vCPUs (Intel Xeon).", "B3LYP single point (2 atoms, 7×7×7 k-mesh): 3 s on 16 vCPUs (Intel Xeon).", "B3LYP single point with band energies (2 atoms, 7×7×7 k-mesh, bands at 2 k-points): 4 s on 16 vCPUs (Intel Xeon).", "Together these used 6.9 vCPU-minutes."]}}